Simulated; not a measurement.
{"formula": "NiCu", "space_group": "Pmma", "property": "plasma frequency and Fermi velocity", "method": {"name": "r²SCAN", "program": "The DFT code and BoltzTraP2 26.3.1", "known_error": "In our tests on 28 metals, its plasma frequencies missed the measured ones by 13% in the median and were mostly too high, most of all in the magnets Fe and FeSn, at 1.7 and 2.6 times the measured."}, "notes": ["BoltzTraP2 interpolated the bands from 2622 irreducible k-points. The sums over the Fermi surface are at 300 K, without spin–orbit coupling. The plasma frequency is Drude's, unscreened. All electrons are taken to have one mean free path λ, which isn't calculated. Correlations that make electrons heavier are left out.", "These are the figures of the magnetic order that is given, and can change much with that order."], "caution": "The crystal's structure or ground state is in some doubt; see the notes after the results.", "values": {"plasma_frequency_eV": 5.0, "rms_fermi_velocity_1e5_m_per_s": 3.62, "resistivity_times_mean_free_path_1e-16_ohm_m2": 8.14, "lowest_plasma_frequency_eV": 3.8, "highest_plasma_frequency_eV": 6.22, "resistivity_times_mean_free_path_along_best_axis_1e-16_ohm_m2": 5.16, "resistivity_times_mean_free_path_along_worst_axis_1e-16_ohm_m2": 11.8}, "structure": {"cell": {"a": 4.08, "b": 2.485, "c": 4.315}, "sites": [["Ni", "2e", 0.25, 0, 0.1591], ["Cu", "2f", 0.25, 0.5, 0.6632]], "relaxed_in": "r²SCAN", "starting_structure": "a calculated one from the Open Quantum Materials Database"}, "ground_state": {"method": "r²SCAN", "program": "dft", "energy_above_hull_meV_per_atom": 83, "magnetic_order": "antiferromagnetic", "kind_of_order_is_decided_in_this_method": false}, "notes_on_the_results": {"notes": ["The plasma frequency is 6.22 eV along b, 4.68 along c and 3.80 along a, with a root mean square of 5.00. On their own k-mesh, these sums have 0.80 states per eV and atom at the Fermi level.", "The resistivity times λ is 5.16 × 10⁻¹⁶ Ω m² along b, 11.1 along c and 11.8 along a, with a harmonic mean of 8.14.", "The remaining notes are on the crystal's structure and ground state.", "Another structure of this formula, one from the Materials Project in space group R-3m, lies 44 meV per atom below the crystal.", "The magnetic order is undecided, since the lowest states are too close to rank with confidence. DFT often gives a metal weak moments that the real one lacks, so this one's may not be real."]}, "run_times": {"this_property": ["r²SCAN single point with band energies, 14 runs (8 atoms, 2,400 k-points, spin-polarised): from 27 s (bands at 161 k-points) to 36 s (bands at 333 k-points) on 16 vCPUs (AMD EPYC), summing to 7.0 min.", "BoltzTraP2, band interpolation and Boltzmann transport, 4 runs (8 atoms, 22 bands): from 17 s (161 irreducible k-points) to 65 s (2,622 irreducible k-points) on 4 vCPUs (AMD EPYC), summing to 2.2 min.", "Together these used 2.0 vCPU-hours."]}}